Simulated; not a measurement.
{"formula": "C4O8N8Cl4", "space_group": "P2_1/c", "property": "refractive index and optical absorption", "method": {"name": "r²SCAN+rVV10 by independent particles, moved to HSE06's gap, without excitons, local fields, phonons or spin–orbit coupling", "program": "dft", "known_error": "In our tests on three crystals of molecules or rare-gas atoms the refractive index was 6 to 9% too high, partly because their relaxed cells are denser than the measured ones."}, "notes": ["Local fields, which are strong in a molecule or a molecular ion, would lower the index most along its bonds, and can halve the birefringence, though they hardly changed a carbonate's.", "The onsets rest on HSE06's gap, which is too narrow in such crystals, and leave out excitons, which lower a real edge and so take back much of that error, or reverse it. In our two tests, that gap lay 0.3 and 0.4 eV above the measured edge of absorption."], "caution": "Some of these results are doubtful; see the notes after them.", "values": {"refractive_index_at_long_wavelengths": 1.88, "electronic_permittivity": 3.52, "refractive_index_at_589_nm": 1.97, "refractive_index_at_589_nm_by_polarisation": {"at 13° from c": 1.9, "along b": 1.91, "at 36° from a": 2.09}, "birefringence_at_long_wavelengths": 0.143, "birefringence_at_589_nm": 0.188, "abbe_number": null, "onset_of_direct_absorption_at_1_per_μm_eV": 2.64, "onset_above_band_gap_eV": 0.04, "onset_of_direct_absorption_at_10_per_μm_eV": 3.38, "direct_absorption_at_589_nm_per_μm": 0, "efficiency_of_an_ideal_solar_cell_0.5_μm_thick_by_direct_absorption_percent": 4.0}, "structure": {"cell": {"a": 7.729, "b": 7.004, "c": 13.313, "beta": 113.41}, "sites": [["C", "4e", 0.0307, 0.1991, 0.0842], ["C", "4e", 0.167, 0.7394, 0.4241], ["O", "4e", 0.1526, 0.0757, 0.4142], ["O", "4e", 0.1777, 0.5721, 0.7772], ["O", "4e", 0.2351, 0.6897, 0.1095], ["O", "4e", 0.4698, 0.6996, 0.0585], ["N", "4e", 0.0709, 0.0477, 0.0293], ["N", "4e", 0.1585, 0.1929, 0.6515], ["N", "4e", 0.166, 0.5643, 0.8646], ["N", "4e", 0.3055, 0.7141, 0.0441], ["Cl", "4e", 0.2543, 0.5591, 0.3702], ["Cl", "4e", 0.3836, 0.2629, 0.1723]], "relaxed_in": "r²SCAN+rVV10", "starting_structure": "a measured one from the Crystallography Open Database"}, "ground_state": {"method": "r²SCAN+rVV10", "program": "dft", "energy_above_hull_meV_per_atom": 821, "magnetic_order": "none"}, "notes_on_the_results": {"notes": ["Every transition is moved up by 1.21 eV, which makes the least direct gap 2.62 eV, as in HSE06. That is also its band gap, to within 0.02 eV.", "The transition across r²SCAN+rVV10's least direct gap, at Γ, is forbidden or nearly so: its Kane energy 2|p|²/m is under 0.01 eV. The first transition at that point whose mean Kane energy is 1 eV or more lies 0.98 eV higher.", "Some polarisation reaches 1 per μm at 2.62 eV, but from 2.83 to 3.32 eV none does, and only at 3.91 eV do they all. The first polarisation lies at 48° from a and the last at 14° from c, 80° apart. In between, the strongest absorption falls back to 0.00 per μm, at 3.01 eV.", "Up to 10 eV, the mean ε₂, smoothed by 0.1 eV, has peaks of 6.7 at 3.5 eV, 0.69 at 4.2 eV, 5.0 at 6.6 eV and 2.0 at 9.1 eV.", "The mean index rises by 0.1117 from 656 to 486 nm, for an Abbe number of 8.7, which doesn't count, since the crystal absorbs at or near those wavelengths.", "Sunlight (AM1.5G) offers 5.0 mA/cm² above the band gap of 2.60 eV, of which a film 500 nm thick on a mirror, with no reflection at its front, absorbs 1.9. With only the radiative loss of a perfect absorber with that gap, a film's efficiency would be 4.0%.", "A weaker band lies below the main absorption, and the onset at 1 per μm may be either's.", "The remaining notes are on the crystal's structure and ground state.", "In our tests on crystals of molecules, so narrow a gap in r²SCAN+rVV10 was typically 25 to 40% narrower than HSE06's, which may itself be too narrow."]}, "run_times": {"this_property": ["HSE06 single point with band energies (48 atoms, 24 k-points, bands at 6 k-points): 66 s on 32 vCPUs (Intel Xeon).", "r²SCAN+rVV10 single point with independent-particle optics (48 atoms, 24 k-points, 274 bands, k·p interpolation between the k-points): 94 s on 16 vCPUs (Intel Xeon).", "r²SCAN+rVV10 single point with independent-particle optics (48 atoms, 24 k-points, 1 k-point for the optics, 61 empty bands): 38 s on 16 vCPUs (Intel Xeon).", "Together these used 70 vCPU-minutes."]}}